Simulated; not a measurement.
{"formula": "KFeAs2O7", "space_group": "P-1", "property": "electric field gradients and quadrupole couplings", "method": {"name": "r²SCAN+U (U = 2.5 eV on Fe)", "program": "dft", "known_error": "In our tests on 74 crystals, none a known magnet or with a U, 83 quadrupole couplings lay typically 10% from the measured ones, but small ones can be far off, and in four salts with nearly degenerate d orbitals Fe's Mössbauer splittings were mostly 1.6 to 3 times too large."}, "notes": ["The gradients are for atoms at rest. Vzz is the tensor's principal value of largest size. A coupling is the size of eQVzz/h, for the isotope's tabulated quadrupole moment Q (Stone, IAEA, INDC(NDS)-0833, 2021). A site's number counts its element's sites in the structure's order.", "The gradients are those of the magnetic state, whose order, uneven filling of the orbitals or slight distortion can give a site a gradient or an asymmetry that the structure's symmetry forbids. Where it makes a site's atoms differ, the largest is given. An NQR line leaves out the hyperfine field of that order, which would split it.", "The remaining notes are on the crystal's structure and ground state.", "In our tests on oxides, the gap in r²SCAN with a U missed measured ones by 0.5 eV on average, and was about as often too wide as too narrow.", "r²SCAN+U can choose the wrong magnetic order, or give one to a crystal that really has none."], "caution": "Some of these results are doubtful; see the notes after them.", "structure": {"cell": {"a": 7.668, "b": 8.411, "c": 10.145, "alpha": 89.38, "beta": 89.68, "gamma": 73.73}, "sites": [["K", "2i", 0.1581, 0.4612, 0.1753], ["K", "2i", 0.1816, 0.9406, 0.3252], ["Fe", "2i", 0.234, 0.7342, 0.9069], ["Fe", "2i", 0.2335, 0.2289, 0.5995], ["As", "2i", 0.125, 0.6654, 0.6038], ["As", "2i", 0.1549, 0.1468, 0.9231], ["As", "2i", 0.4381, 0.3234, 0.8551], ["As", "2i", 0.4504, 0.7958, 0.6331], ["O", "2i", -0.0012, 0.7119, 0.9911], ["O", "2i", 0.0031, 0.2169, 0.5134], ["O", "2i", 0.0798, 0.7789, 0.7421], ["O", "2i", 0.1055, 0.181, 0.7633], ["O", "2i", 0.1063, 0.4746, 0.621], ["O", "2i", 0.1875, 0.9556, 0.9809], ["O", "2i", 0.2716, 0.4978, 0.8725], ["O", "2i", 0.3319, 0.9802, 0.5746], ["O", "2i", 0.3333, 0.2623, 0.419], ["O", "2i", 0.3498, 0.6535, 0.558], ["O", "2i", 0.3617, 0.6673, 0.0891], ["O", "2i", 0.366, 0.1827, 0.9562], ["O", "2i", 0.4478, 0.7592, 0.796], ["O", "2i", 0.4531, 0.2456, 0.702]], "relaxed_in": "r²SCAN+U (U = 2.5 eV on Fe)", "starting_structure": "a calculated one from the Materials Project"}, "values": {"sites": {"K1": {"Vzz_1e21_V_per_m2": 0.84, "asymmetry": 0.72, "isotope": "39K", "quadrupole_coupling_size_MHz": 1.23, "highest_NQR_line_MHz": 0.666}, "K2": {"Vzz_1e21_V_per_m2": -1.61, "asymmetry": 0.06, "isotope": "39K", "quadrupole_coupling_size_MHz": 2.34, "highest_NQR_line_MHz": 1.17}, "Fe1": {"Vzz_1e21_V_per_m2": -4.02, "asymmetry": 0.47}, "Fe2": {"Vzz_1e21_V_per_m2": 1.69, "asymmetry": 0.94}, "As1": {"Vzz_1e21_V_per_m2": 10.5, "asymmetry": 0.3, "Vzz_axis": "towards a neighbouring O", "isotope": "75As", "quadrupole_coupling_size_MHz": 79.0, "highest_NQR_line_MHz": 40.1}, "As2": {"Vzz_1e21_V_per_m2": 11.6, "asymmetry": 0.18, "Vzz_axis": "towards a neighbouring O", "isotope": "75As", "quadrupole_coupling_size_MHz": 87.3, "highest_NQR_line_MHz": 43.9}, "As3": {"Vzz_1e21_V_per_m2": 11.3, "asymmetry": 0.12, "Vzz_axis": "towards a neighbouring O", "isotope": "75As", "quadrupole_coupling_size_MHz": 84.8, "highest_NQR_line_MHz": 42.5}, "As4": {"Vzz_1e21_V_per_m2": 11.5, "asymmetry": 0.11, "Vzz_axis": "towards a neighbouring O", "isotope": "75As", "quadrupole_coupling_size_MHz": 86.8, "highest_NQR_line_MHz": 43.5}, "O1": {"Vzz_1e21_V_per_m2": 13.2, "asymmetry": 0.3, "isotope": "17O", "quadrupole_coupling_size_MHz": 8.18, "highest_NQR_line_MHz": 2.41}, "O2": {"Vzz_1e21_V_per_m2": 13.3, "asymmetry": 0.25, "isotope": "17O", "quadrupole_coupling_size_MHz": 8.26, "highest_NQR_line_MHz": 2.45}, "O3": {"Vzz_1e21_V_per_m2": 13.0, "asymmetry": 0.28, "isotope": "17O", "quadrupole_coupling_size_MHz": 8.07, "highest_NQR_line_MHz": 2.39}, "O4": {"Vzz_1e21_V_per_m2": 13.4, "asymmetry": 0.31, "isotope": "17O", "quadrupole_coupling_size_MHz": 8.27, "highest_NQR_line_MHz": 2.44}, "O5": {"Vzz_1e21_V_per_m2": 15.0, "asymmetry": 0.3, "isotope": "17O", "quadrupole_coupling_size_MHz": 9.28, "highest_NQR_line_MHz": 2.74}, "O6": {"Vzz_1e21_V_per_m2": 13.7, "asymmetry": 0.34, "isotope": "17O", "quadrupole_coupling_size_MHz": 8.51, "highest_NQR_line_MHz": 2.5}, "O7": {"Vzz_1e21_V_per_m2": 13.4, "asymmetry": 0.22, "isotope": "17O", "quadrupole_coupling_size_MHz": 8.3, "highest_NQR_line_MHz": 2.47}, "O8": {"Vzz_1e21_V_per_m2": 14.7, "asymmetry": 0.21, "isotope": "17O", "quadrupole_coupling_size_MHz": 9.11, "highest_NQR_line_MHz": 2.71}, "O9": {"Vzz_1e21_V_per_m2": 13.3, "asymmetry": 0.26, "isotope": "17O", "quadrupole_coupling_size_MHz": 8.24, "highest_NQR_line_MHz": 2.44}, "O10": {"Vzz_1e21_V_per_m2": 13.3, "asymmetry": 0.83, "isotope": "17O", "quadrupole_coupling_size_MHz": 8.24, "highest_NQR_line_MHz": 2.24}, "O11": {"Vzz_1e21_V_per_m2": 13.9, "asymmetry": 0.38, "isotope": "17O", "quadrupole_coupling_size_MHz": 8.59, "highest_NQR_line_MHz": 2.51}, "O12": {"Vzz_1e21_V_per_m2": 13.3, "asymmetry": 0.82, "isotope": "17O", "quadrupole_coupling_size_MHz": 8.23, "highest_NQR_line_MHz": 2.24}, "O13": {"Vzz_1e21_V_per_m2": 13.9, "asymmetry": 0.23, "isotope": "17O", "quadrupole_coupling_size_MHz": 8.59, "highest_NQR_line_MHz": 2.55}, "O14": {"Vzz_1e21_V_per_m2": 13.3, "asymmetry": 0.31, "isotope": "17O", "quadrupole_coupling_size_MHz": 8.26, "highest_NQR_line_MHz": 2.43}}}, "ground_state": {"method": "r²SCAN+U", "program": "dft", "energy_above_hull_meV_per_atom": 0, "magnetic_order": "ferrimagnetic"}, "notes_on_the_results": {"notes": ["By Löwdin's projections, As2's p orbital along the axis of Vzz holds 0.66 electrons, and the two across it 0.66 each on average; As3's p orbital along the axis of Vzz holds 0.66 electrons, and the two across it 0.66 each on average; As4's p orbital along the axis of Vzz holds 0.67 electrons, and the two across it 0.66 each on average. These counts move charge from anions to cations, so they compare only between sites with like neighbours, and to about 0.03 electron. In our tests an imbalance of under 0.2 electron followed the gradient poorly.", "Where the asymmetry is near 1, Vzz's sign and axis say little.", "The remaining notes are on the crystal's structure and ground state.", "Its opposed Fe moments are equal, as in an antiferromagnet, and it counts as ferrimagnetic only because no symmetry relates their sites."]}, "run_times": {"this_property": ["r²SCAN+U single point with electric field gradients (44 atoms, 64 k-points, spin-polarised): 1.9 min on 16 vCPUs (AMD EPYC).", "r²SCAN+U single point (44 atoms, 64 k-points, spin-polarised): 2.3 min on 16 vCPUs (AMD EPYC).", "Together these used 68 vCPU-minutes."]}}